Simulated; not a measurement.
{"formula": "C8H12CdCl2N6O6", "space_group": "P-1", "property": "relaxed structure and formation energy", "method": {"name": "r²SCAN+rVV10", "program": "dft", "known_error": "On molecular and organic crystals with hydrogen in our tests, none with a Hubbard U, it put 14 formation energies 0.1 eV per atom below their measured enthalpies, and made volumes 5% too small, on average. Its competing phases and elements may have used any of our builds. Put on one zero, their energies agreed within 0.13 meV per atom in nine of ten, but about one magnetic run in fifty ended in another state."}, "notes": ["The hull is built from a list of measured and predicted phases of these elements, in the same method. Most of those were relaxed by a learned potential and then loosely by DFT, which in a few left the potential's cell as it was.", "The formation energy leaves out zero-point energy, which matters with so much hydrogen, and in our tests those of compounds rich in N–H bonds lay 0.06 to 0.19 eV per atom below their measured enthalpies.", "An organic compound can lie far above the hull and still keep, since its bonds change only over high barriers.", "The groups are judged by their atoms' distances, and leave out bonds to metals.", "A label such as Cd1 counts that element's sites, in the structure's order.", "The formation energy is relative to hcp Cd, graphite, O₂ molecules, N₂ molecules, H₂ molecules and Cl₂ molecules.", "Our list of phases has no other structure of this formula, so none was compared.", "The gap in r²SCAN+rVV10 is typically 20 to 30% too narrow, by our tests."], "values": {"formation_energy_eV_per_atom": -0.479, "energy_above_hull_meV_per_atom": 246, "cohesive_energy_eV_per_atom": 4.47, "band_gap_eV": 3.16, "gap_is_direct": false, "least_direct_gap_eV": 3.19, "density_g_per_cm3": 2.15, "volume_Å3_per_atom": 10.43, "magnetic_order": "none", "covalent_groups_of_non_metals_per_formula_unit": {"C8H10N5O2": 1, "NO3": 1, "H2O": 1}, "dimensions_of_bonding": 1, "is_polar": false, "nearest_neighbours_Å": {"O–H": 0.97, "N–H": 1.01, "C–H": 1.08, "C–O": 1.23, "O–N": 1.23, "C–N": 1.31, "C–C": 1.37, "Cd–N": 2.31, "Cd–O": 2.33, "H–Cl": 2.42, "Cd–Cl": 2.59}, "neighbours": {"Cd1": "2 N at 2.31 Å (180° apart) and 4 Cl at 2.63 Å [CdN₂Cl₄ octahedron]", "Cd2": "2 O at 2.33 Å (180° apart) and 4 Cl (2 at 2.59 and 2 at 2.63 Å) [CdO₂Cl₄ octahedron, angles 82 to 98°]", "C1": "1 H at 1.08 Å and 2 N at 1.31 and 1.37 Å (N–C–N 113°)", "C2": "2 H at 1.09 Å (109° apart), 1 N at 1.46 Å and 1 C at 1.52 Å (N–C–C 112°)", "C3": "2 C at 1.37 and 1.41 Å and 1 N at 1.38 Å", "C4": "2 N at 1.32 and 1.36 Å and 1 C at 1.41 Å", "C5": "1 H at 1.08 Å, 1 N at 1.35 Å and 1 C at 1.37 Å (N–C–C 117°)", "C6": "3 N (1 at 1.33, 1 at 1.34 and 1 at 1.37 Å)", "C7": "2 H at 1.09 Å (106° apart) and 2 C at 1.49 and 1.52 Å (C–C–C 115°)", "C8": "2 O at 1.23 and 1.32 Å (123° apart) and 1 C at 1.49 Å", "O1, O2 and O4": "1 N at 1.23 to 1.29 Å", "O3": "1 C at 1.23 Å", "O5": "1 H at 1.01 Å and 1 C at 1.32 Å", "O6": "2 H at 0.97 and 0.99 Å (104° apart) and 1 Cd at 2.33 Å", "N1": "2 C at 1.31 and 1.38 Å (105° apart) and 1 Cd at 2.31 Å", "N2": "3 C (1 at 1.36, 1 at 1.37 and 1 at 1.46 Å)", "N3": "2 C at 1.32 and 1.33 Å (114° apart)", "N4": "1 H at 1.05 Å and 2 C at 1.35 and 1.37 Å (C–N–C 123°)", "N5": "3 O (1 at 1.23, 1 at 1.24 and 1 at 1.29 Å)", "N6": "2 H at 1.01 Å (115° apart) and 1 C at 1.34 Å", "H1, H2, H3, H4, H6 and H10": "1 C at 1.08 to 1.09 Å", "H5": "1 N at 1.05 Å, facing 1 O at 1.69 Å (N–H···O 176°)", "H7": "1 N at 1.01 Å, facing 1 O at 2.12 Å (N–H···O 151°)", "H8": "1 O at 0.97 Å, facing 1 Cl at 2.68 Å (O–H···Cl 116°)", "H9": "1 N at 1.01 Å, facing 1 Cl at 2.42 Å (N–H···Cl 144°)", "H11 and H12": "1 O at 0.99 to 1.01 Å, facing 1 O at 1.59 to 1.69 Å (O–H···O 175 to 178°)", "Cl1": "1 H at 2.42 Å (bonded to another atom) and 2 Cd at 2.63 Å (Cd–Cl–Cd 86°)", "Cl2": "2 Cd at 2.59 and 2.63 Å (87° apart)"}, "shortest_distances_of_other_pairs_Å": {"Cd–Cd": 3.6}, "lowest_mixture_of_other_formulas": [{"formula": "NH4Cl", "space_group": "P-43m", "share_of_atoms": 0.343, "formation_energy_eV_per_atom": -0.706, "structure_is_from": "the Materials Project"}, {"formula": "C3H3O3N3", "space_group": "C2/c", "share_of_atoms": 0.171, "formation_energy_eV_per_atom": -0.711, "structure_is_from": "the Materials Project"}, {"formula": "CdCO3", "space_group": "R-3c", "share_of_atoms": 0.143, "formation_energy_eV_per_atom": -1.547, "structure_is_from": "the Materials Project"}, {"formula": "NH4HCO3", "space_group": "Pccn", "share_of_atoms": 0.143, "formation_energy_eV_per_atom": -0.965, "structure_is_from": "the Materials Project"}, {"formula": "C", "share_of_atoms": 0.143}, {"formula": "N2", "space_group": "P4_2/mnm", "share_of_atoms": 0.057, "formation_energy_eV_per_atom": -0.047, "structure_is_from": "the Materials Project"}], "energy_above_that_mixture_meV_per_atom": 246}, "structure": {"cell": {"a": 7.208, "b": 9.765, "c": 10.818, "alpha": 81.65, "beta": 81.91, "gamma": 77.16}, "sites": [["Cd", "1a", 0, 0, 0], ["Cd", "1d", 0.5, 0, 0], ["C", "2i", 0.0213, 0.313, 0.8537], ["C", "2i", 0.0977, 0.5392, 0.7306], ["C", "2i", 0.1136, 0.1672, 0.7174], ["C", "2i", 0.1469, 0.2998, 0.6583], ["C", "2i", 0.1663, 0.0568, 0.6467], ["C", "2i", 0.2707, 0.2178, 0.4772], ["C", "2i", 0.3018, 0.5583, 0.7263], ["C", "2i", 0.3841, 0.5227, 0.8491], ["O", "2i", 0.1561, 0.7985, 0.5184], ["O", "2i", 0.2894, 0.6749, 0.3657], ["O", "2i", 0.2905, 0.4965, 0.9505], ["O", "2i", 0.3808, 0.868, 0.3849], ["O", "2i", 0.4318, 0.4756, 0.1621], ["O", "2i", 0.4669, 0.194, 0.8457], ["N", "2i", 0.0334, 0.1801, 0.8398], ["N", "2i", 0.0858, 0.3905, 0.7472], ["N", "2i", 0.2215, 0.3293, 0.5417], ["N", "2i", 0.2462, 0.0855, 0.5282], ["N", "2i", 0.2733, 0.7773, 0.4238], ["N", "2i", 0.3531, 0.2322, 0.3586], ["H", "2i", 0.0325, 0.6404, 0.0602], ["H", "2i", 0.0046, 0.5897, 0.8069], ["H", "2i", 0.0442, 0.5868, 0.6415], ["H", "2i", 0.1497, 0.9493, 0.6764], ["H", "2i", 0.2909, 0.0023, 0.4729], ["H", "2i", 0.3046, 0.6698, 0.6958], ["H", "2i", 0.3535, 0.3317, 0.3167], ["H", "2i", 0.5551, 0.2448, 0.8689], ["H", "2i", 0.3517, 0.1604, 0.3], ["H", "2i", 0.3985, 0.4985, 0.6564], ["H", "2i", 0.3843, 0.4836, 0.077], ["H", "2i", 0.5226, 0.1691, 0.7608], ["Cl", "2i", 0.1866, 0.1143, 0.1359], ["Cl", "2i", 0.3202, 0.8449, 0.905]], "relaxed_in": "r²SCAN+rVV10", "before_relaxation": {"source": "a measured one from the Crystallography Open Database", "space_group": "P-1", "cell": {"a": 7.279, "b": 9.856, "c": 10.962, "alpha": 82.74, "beta": 81.06, "gamma": 78.58}, "sites": [["Cd", "1a", 0, 0, 0], ["Cd", "1d", 0.5, 0, 0], ["C", "2i", 0.026, 0.311, 0.856], ["C", "2i", 0.101, 0.536, 0.734], ["C", "2i", 0.114, 0.165, 0.719], ["C", "2i", 0.147, 0.297, 0.662], ["C", "2i", 0.162, 0.056, 0.648], ["C", "2i", 0.266, 0.216, 0.481], ["C", "2i", 0.303, 0.558, 0.728], ["C", "2i", 0.383, 0.527, 0.849], ["O", "2i", 0.158, 0.793, 0.521], ["O", "2i", 0.288, 0.675, 0.367], ["O", "2i", 0.291, 0.498, 0.9495], ["O", "2i", 0.375, 0.869, 0.386], ["O", "2i", 0.434, 0.468, 0.1639], ["O", "2i", 0.476, 0.189, 0.848], ["N", "2i", 0.034, 0.178, 0.842], ["N", "2i", 0.09, 0.386, 0.75], ["N", "2i", 0.22, 0.325, 0.545], ["N", "2i", 0.24, 0.084, 0.529], ["N", "2i", 0.271, 0.776, 0.426], ["N", "2i", 0.343, 0.229, 0.362], ["H", "2i", 0.0198, 0.6512, 0.0698], ["H", "2i", 0.0231, 0.5805, 0.8034], ["H", "2i", 0.0514, 0.5784, 0.6588], ["H", "2i", 0.1428, 0.9676, 0.68], ["H", "2i", 0.28, 0.02, 0.48], ["H", "2i", 0.3081, 0.6546, 0.6978], ["H", "2i", 0.362, 0.3096, 0.3271], ["H", "2i", 0.3696, 0.2423, 0.8634], ["H", "2i", 0.3728, 0.1582, 0.3203], ["H", "2i", 0.3839, 0.5006, 0.6684], ["H", "2i", 0.3962, 0.4858, 0.0959], ["H", "2i", 0.4839, 0.1594, 0.7776], ["Cl", "2i", 0.1887, 0.1154, 0.1301], ["Cl", "2i", 0.3156, 0.8537, 0.901]]}}, "measured": ["The calculation began from the structure of COD 4511971 (Mohapatra et al., Crystal Growth & Design, 2014, doi:10.1021/cg501142v)."], "notes_on_the_results": {"notes": ["DFT reaches this structure both by itself and after a learned potential has taken the relaxation's first steps. No distortion of lower symmetry was looked for, except any that an order of spins or orbitals brings, so the crystal may be unstable against one.", "Through its 4 Cl, Cd1 shares edges with 2 Cd. Through its 2 O and 4 Cl, Cd2 shares edges with 2 Cd. Through its 3 O, N5 shares no corner. That count leaves out C.", "The strongest bonds, judged by their lengths, form chains and separate NO₃ groups, and the shortest contact between those is O–H at 1.59 Å. That joins two of one kind of part, and not parts of different kinds. Between atoms other than H it is O–O at 2.60 Å.", "No moments survive from a start with parallel spins.", "The band gap is indirect, from a point near k = (−0.08, 0.3, 0.36) to the zone-boundary point k = (0.5, 0.5, 0). The least direct gap lies at the zone-boundary point k = (0.5, 0, 0.5). Here k is in the reciprocal axes of the conventional cell."]}, "run_times": {"relaxation_and_ground_state": ["The learned potential PET-MAD, first guess at the structure, which DFT may not use (70 atoms): 49 s on 4 vCPUs (AMD EPYC).", "r²SCAN+rVV10 single point, 2 runs (70 atoms, spin-polarised): 16 s (12 k-points) and 19 s (18 k-points) on 16 vCPUs (AMD EPYC).", "r²SCAN+rVV10 relaxation, 5 runs (70 atoms): from 17 s (18 k-points, 2 steps) to 68 s (12 k-points, 19 steps) on 16 vCPUs (AMD EPYC), summing to 3.6 min.", "r²SCAN+rVV10 single point with band energies, 3 runs (70 atoms, 18 k-points): from 15 s (bands at 15 k-points) to 53 s (bands at 87 k-points) on 16 vCPUs (AMD EPYC), summing to 1.8 min.", "Together these used 1.7 vCPU-hours."]}}